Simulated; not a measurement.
{"series": "The residual resistivity of Ta (bcc) with defects, about 12 for each 100 of all the crystal's sites", "what_changes": "the defect", "about": "These values are gathered from the members' own records, and the series may have further members that aren't given here. A pair of members is compared in the methods that have both. The methods disagree on it if two put it in opposite orders, each by more than any stated margin, and it's otherwise too close to tell if one is within that margin. Signs are counted likewise. A percentage is null where the mean size is within the margin. Agreement between methods doesn't show that they're right.", "quantities": [{"quantity": "the residual resistivity, in µΩ·cm", "methods_and_checks": [{"for": ["Ag on sites of Ta", "Al on sites of Ta", "Cu on sites of Ta", "Ga on sites of Ta", "Ge on sites of Ta", "Hf on sites of Ta", "In on sites of Ta", "Ir on sites of Ta", "Mg on sites of Ta", "Mo on sites of Ta", "Nb on sites of Ta", "Ni on sites of Ta", "P on sites of Ta", "Pd on sites of Ta", "Re on sites of Ta", "Rh on sites of Ta", "Ru on sites of Ta", "Sb on sites of Ta", "Si on sites of Ta", "Sn on sites of Ta", "Ti on sites of Ta", "W on sites of Ta", "Zn on sites of Ta", "Zr on sites of Ta"], "about": "The Kubo–Greenwood formula on plane-wave DFT in VASP, with our own extrapolation from an added scattering rate η to none, in three random supercells of about 200 sites, with their atoms at rest after relaxations by a learned potential and then PBEsol. The cells' scatter leaves a value unsure by several per cent or more, in all the methods alike, so close members' order is unsure. We didn't calculate whether a crystal would hold so much disorder. We compared about 680 of our results with about 3 defects for each 100 sites, in PBEsol, with the dilute limit by another method and program, which they needn't match exactly. In hosts with ample carriers, about 530 defects with no spin gave a median of 0.99 times that limit, with four fifths between 0.78 and 1.22 times, and all between 0.3 and 2.5. Another 70 weak scatterers, whose limit is under 5 µΩ·cm, gave 0.8 to 2.3 times, and 34 that were run with spin 0.2 to 1.9. In semimetals and other hosts with few carriers, 46 gave 0.1 to 3.3 times. That leaves out the cases that we call unresolved and ten whose guests lay in another place, and no larger amount was compared. The functionals share these errors, so their spread is no bound on them. This method narrowly passed its lab check on crystals. r²SCAN (or PBEsol, for three with moments) was off by a factor of 1.32 on average, where our limit for passing is 1.35, against the measured residual resistivities of 21 crystals with 2 to 26% of vacancies or solutes. It gave 0.6 to 1.3 times the measured value, but 3.5 times for one nitride whose perfect crystal is unstable. It put in the right order all ten pairs that differ only in amount, and whose measured values differ by over 20%. None had interstitials or exchanged atoms, and none was of NiAl, TiN, Ru, Mo, Rh or Ir."}, {"for": ["B between the sites", "C between the sites", "F between the sites", "H between the sites", "N between the sites", "O between the sites"], "about": "The Kubo–Greenwood formula on plane-wave DFT in VASP, with our own extrapolation from an added scattering rate η to none, in three random supercells of about 200 sites, with their atoms at rest after relaxations by a learned potential and then PBEsol. That potential alone chose the place between the sites. The cells' scatter leaves a value unsure by several per cent or more, in all the methods alike, so close members' order is unsure. We didn't calculate whether a crystal would hold so much disorder. We compared about 680 of our results with about 3 defects for each 100 sites, in PBEsol, with the dilute limit by another method and program, which they needn't match exactly. In hosts with ample carriers, about 530 defects with no spin gave a median of 0.99 times that limit, with four fifths between 0.78 and 1.22 times, and all between 0.3 and 2.5. Another 70 weak scatterers, whose limit is under 5 µΩ·cm, gave 0.8 to 2.3 times, and 34 that were run with spin 0.2 to 1.9. In semimetals and other hosts with few carriers, 46 gave 0.1 to 3.3 times. That leaves out the cases that we call unresolved and ten whose guests lay in another place, and no larger amount was compared. The functionals share these errors, so their spread is no bound on them. This method narrowly passed its lab check on crystals. r²SCAN (or PBEsol, for three with moments) was off by a factor of 1.32 on average, where our limit for passing is 1.35, against the measured residual resistivities of 21 crystals with 2 to 26% of vacancies or solutes. It gave 0.6 to 1.3 times the measured value, but 3.5 times for one nitride whose perfect crystal is unstable. It put in the right order all ten pairs that differ only in amount, and whose measured values differ by over 20%. None had interstitials or exchanged atoms, and none was of NiAl, TiN, Ru, Mo, Rh or Ir."}], "members": [{"member": "Ag on sites of Ta", "r²SCAN": 60.4, "PBEsol": 57.9, "LDA": 56.1}, {"member": "Al on sites of Ta", "r²SCAN": 61.5, "PBEsol": 58.6, "LDA": 57.2}, {"member": "B between the sites", "r²SCAN": 65.2, "PBEsol": 61.0, "LDA": 59.3}, {"member": "C between the sites", "r²SCAN": 65.7, "PBEsol": 61.5, "LDA": 59.5}, {"member": "Cu on sites of Ta", "r²SCAN": 55.7, "PBEsol": 53.1, "LDA": 51.7}, {"member": "F between the sites", "note": "A relaxation stopped early, with forces of up to 0.31 eV/Å and pressures of up to 0.1 GPa.", "r²SCAN": 77.2, "PBEsol": 72.9, "LDA": 71.1}, {"member": "Ga on sites of Ta", "r²SCAN": 65.1, "PBEsol": 61.9, "LDA": 60.3}, {"member": "Ge on sites of Ta", "r²SCAN": 70.4, "PBEsol": 67.8, "LDA": 66.6}, {"member": "H between the sites", "r²SCAN": 7.7, "PBEsol": 7.7, "LDA": 7.8}, {"member": "Hf on sites of Ta", "r²SCAN": 11.5, "PBEsol": 11.1, "LDA": 10.4}, {"member": "In on sites of Ta", "r²SCAN": 79.8, "PBEsol": 75.6, "LDA": 73.7}, {"member": "Ir on sites of Ta", "r²SCAN": 31.4, "PBEsol": 29.8, "LDA": 28.6}, {"member": "Mg on sites of Ta", "r²SCAN": 60.5, "PBEsol": 57.1, "LDA": 55.4}, {"member": "Mo on sites of Ta", "note": "Spin–orbit coupling, which these values lack, raised the resistivity of a lone defect of their sort by 17% in our other runs.", "r²SCAN": 7.3, "PBEsol": 7.6, "LDA": 7.8}, {"member": "N between the sites", "r²SCAN": 63.2, "PBEsol": 59.9, "LDA": 58.2}, {"member": "Nb on sites of Ta", "note": "Spin–orbit coupling, which these values lack, raised the resistivity of a lone defect of their sort by 37% in our other runs.", "r²SCAN": 1.8, "PBEsol": 1.6, "LDA": 1.5}, {"member": "Ni on sites of Ta", "r²SCAN": 52.5, "PBEsol": 49.6, "LDA": 47.9}, {"member": "O between the sites", "r²SCAN": 67.3, "PBEsol": 64.4, "LDA": 63.3}, {"member": "P on sites of Ta", "note": "In the relaxation up to 21% of a cell's atoms on sites moved by over 0.6 Å, so the lattice has partly rebuilt itself, and the name says only how it began.", "r²SCAN": 95.0, "PBEsol": 90.0, "LDA": 87.9}, {"member": "Pd on sites of Ta", "r²SCAN": 51.3, "PBEsol": 48.7, "LDA": 46.8}, {"member": "Re on sites of Ta", "r²SCAN": 11.6, "PBEsol": 10.7, "LDA": 10.6}, {"member": "Rh on sites of Ta", "r²SCAN": 34.7, "PBEsol": 33.2, "LDA": 31.9}, {"member": "Ru on sites of Ta", "r²SCAN": 20.1, "PBEsol": 19.0, "LDA": 18.4}, {"member": "Sb on sites of Ta", "r²SCAN": 88.5, "PBEsol": 83.6, "LDA": 82.0}, {"member": "Si on sites of Ta", "r²SCAN": 68.4, "PBEsol": 65.8, "LDA": 64.7}, {"member": "Sn on sites of Ta", "r²SCAN": 83.0, "PBEsol": 78.9, "LDA": 77.2}, {"member": "Ti on sites of Ta", "note": "Spin–orbit coupling, which these values lack, raised the resistivity of a lone defect of their sort by 35% in our other runs.", "r²SCAN": 8.2, "PBEsol": 7.5, "LDA": 7.0}, {"member": "W on sites of Ta", "r²SCAN": 4.7, "PBEsol": 4.8, "LDA": 5.2}, {"member": "Zn on sites of Ta", "r²SCAN": 60.2, "PBEsol": 57.1, "LDA": 55.6}, {"member": "Zr on sites of Ta", "note": "Spin–orbit coupling, which these values lack, raised the resistivity of a lone defect of their sort by 19% in our other runs.", "r²SCAN": 12.2, "PBEsol": 10.5, "LDA": 9.9}], "agreement": {"margin": 2.0, "all methods": {"on_each_member's_sign": {"agree": 29, "disagree": 0, "too_close_to_tell": 1}, "on_each_pair's_order": {"agree": 410, "disagree": 0, "too_close_to_tell": 25}}, "PBEsol against r²SCAN": {"on_each_member's_sign": {"agree": 29, "disagree": 0, "too_close_to_tell": 1}, "on_each_pair's_order": {"agree": 411, "disagree": 0, "too_close_to_tell": 24}, "mean_difference": -2.44, "mean_absolute_difference_as_percent_of_the_mean_size": 5.1, "mean_absolute_difference_in_changes_between_members_as_percent_of_their_mean_size": 5.5}, "LDA against r²SCAN": {"on_each_member's_sign": {"agree": 29, "disagree": 0, "too_close_to_tell": 1}, "on_each_pair's_order": {"agree": 411, "disagree": 0, "too_close_to_tell": 24}, "mean_difference": -3.62, "mean_absolute_difference_as_percent_of_the_mean_size": 7.7, "mean_absolute_difference_in_changes_between_members_as_percent_of_their_mean_size": 7.8}}}]}